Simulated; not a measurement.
{"formula": "Rb2NaScBr6", "space_group": "Fm-3m", "property": "effective masses", "method": {"name": "r²SCAN+rVV10 without spin–orbit coupling or phonons, as the bare bands' conductivity masses, averaged over each edge's carriers at 300 K", "program": "The DFT code and BoltzTraP2 26.3.1"}, "notes": ["The distance to the next band is the least at one k-point, among the states within 0.1 eV of the edge.", "Spin–orbit coupling splits a degenerate valence top, and in our tests on nine cubic crystals made the holes' density-of-states mass 1.8 times lighter.", "The remaining notes are on the crystal's structure and ground state.", "The gap of a halide in r²SCAN+rVV10 is typically 25 to 35% too narrow, by our tests."], "caution": "Some of these results are doubtful; see the notes after them.", "structure": {"cell": {"a": 10.878}, "sites": [["Rb", "8c", 0.25, 0.25, 0.25], ["Na", "4a", 0, 0, 0], ["Sc", "4b", 0.5, 0.5, 0.5], ["Br", "24e", 0.2585, 0, 0]], "relaxed_in": "r²SCAN+rVV10", "starting_structure": "a calculated one from the Materials Project"}, "values": {"electron_mass_mₑ": 3.4, "electron_density_of_states_mass_mₑ": 12, "effective_density_of_conduction_states_at_300_K_per_cm3": 1e+21, "conduction_bottom_at": "Γ", "distance_to_the_next_conduction_band_eV": 0.0, "hole_mass_mₑ": 1.7, "hole_density_of_states_mass_mₑ": 6.5, "effective_density_of_valence_states_at_300_K_per_cm3": 4.2e+20, "valence_top_at": "Γ", "distance_to_the_next_valence_band_eV": 0.0}, "ground_state": {"method": "r²SCAN+rVV10", "program": "dft", "energy_above_hull_meV_per_atom": 11, "magnetic_order": "none"}, "notes_on_the_results": {"notes": ["Three bands meet at the conduction bottom, to within 5 meV.", "Three bands meet at the valence top, to within 5 meV.", "The remaining notes are on the crystal's structure and ground state.", "The crystal lies 11 meV per atom above another structure of this formula, one from OQMD in space group P2_1/c."], "on_the_method": {"known_error": "We have no test on bands as narrow as its electrons', whose masses depend strongly on the functional, and whose real carriers often hop as small polarons, while in our tests the holes' masses of nine semiconductors were 13% off HSE06's."}}, "run_times": {"this_property": ["r²SCAN+rVV10 single point with band energies, 3 runs (10 atoms, 3×3×3 k-mesh): from 6 s (bands at 3 k-points) to 12 s (bands at 16 k-points) on 4 vCPUs, summing to 26 s.", "r²SCAN+rVV10 single point with band energies, 4 runs (10 atoms, 3×3×3 k-mesh): from 4 s (bands at 153 k-points) to 9 s (bands at 320 k-points) on 16 vCPUs (AMD EPYC), summing to 27 s.", "BoltzTraP2, band interpolation and Boltzmann transport (10 atoms, 9 bands, 228 irreducible k-points): 12 s on 4 vCPUs (AMD EPYC).", "Together these used 9.7 vCPU-minutes."]}}